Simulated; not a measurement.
{"material": "amorphous SiO₂/largely crystalline HfO₂ with an oxide layer of 75% Sc and 25% Y", "family": "dipole layers between amorphous silica and largely crystalline hafnia", "design": {"dopant": "Y", "codopant": "Sc", "share": 75}, "added_cations_1e14_per_cm2": {"Sc": 5.44, "Y": 1.81}, "method": "Learned potentials made this structure. NEP89 quenched the two films, and PET-MAD relaxed them, and then, with every mass set to 25 u, melted the middle of the stack at 5000 K, held it at 3200 K for 4.5 ps, cooled it to 1400 K in 9 ps and then to 100 K, and relaxed it. r²SCAN at 500 eV (PAW, Γ point, dipole correction) then relaxed it for up to 12 steps, towards 0.12 eV/Å. Atoms tagged 0 stayed where the potentials put them, and those tagged 2 moved as one body. The undoped stacks' and crystalline oxides' values were calculated beforehand in the DFT code, with the same PAW files. A threshold shift is the vacuum step of a blank, which is the same stack with a layer of HfO₂, less this stack's.", "check_against_measurements": "This method missed its check: for six elements, differences between mean shifts were 0.32 V off, where 0.25 was allowed and predicting no change gives 0.44. That supports a large change's direction, and not its size. The other quantities are unchecked. Measured with Sc alone, in other stacks: −0.05 V for a whole film of its oxide, with fixed charge taken out (Adachi et al., ECS Transactions 11(4), 157, 2007). Measured with Y alone, in other stacks: −0.14 V for 0.1 nm of its oxide, and −0.22 V for 0.7 nm (Zheng et al., IEEE Transactions on Electron Devices, 2022).", "limits": "There is no silicon channel, gate metal or fixed charge, and the layer was put at the interface by hand. The potentials have no explicit long-range electrostatics. PET-MAD's energies favour large dipoles more than r²SCAN's do, so it probably exaggerates differences between layers. The slab's free faces can set its gap. The melt's height is fixed by an assumed volume for each oxide, which the added thickness mostly repeats.", "note": "This is one small glass. Its step scatters from glass to glass by 0.6 to 1.2 V, depending on the layer, so only the mean of many is a prediction. A state's shares are as the DFT code divides it among the atoms, and another division would give other shares.", "zero_of_the_shifts": "The blank only adds HfO₂ to HfO₂, which should shift nothing, yet its vacuum step lies 0.26 ± 0.05 V from that of the stack with no layer, for an unknown cause. So the zero of these shifts is unsure by about that much, and those from the blank were mostly more negative than the measured ones. This layer's mean shift is negative from the blank and positive from the stack with no layer, so the calculation doesn't show which way it moves a threshold.", "threshold_shift_of_all_cells_V": {"mean": -0.136, "standard_error": 0.066, "cells": 128, "mean_from_the_stack_with_no_layer": 0.129}, "r2SCAN": {"vacuum_step_hafnia_less_silica_eV": -1.083, "slab_gap_eV": 4.347, "highest_filled_state_shares": {"O": 0.95, "Si": 0.01, "Hf": 0.02, "Sc": 0.01, "Y": 0.01}, "lowest_empty_state_shares": {"O": 0.4, "Si": 0.0, "Hf": 0.6, "Sc": 0.0, "Y": 0.0}, "threshold_shift_V": -0.184, "largest_force_left_eV_per_angstrom": 0.11, "dopants": {"Sc": {"effective_coordination_number": 5.02, "oxygen_bond_angstrom": 2.07, "share_of_its_oxygens_on_Si": 0.52, "share_of_its_oxygens_on_Hf": 0.48}, "Y": {"effective_coordination_number": 6.23, "oxygen_bond_angstrom": 2.329, "share_of_its_oxygens_on_Si": 0.54, "share_of_its_oxygens_on_Hf": 0.54}}, "Si_O_Si_bridges": 42, "oxygens_on_one_Si": 13, "O_O_bonds": 0}, "structure_from_the_learned_potentials": {"cell_angstrom": [10.5, 10.5, 29.0], "elements": "O O Si O O O O O O Si Si O Si Si Si O O O Si O O O Si O O O Si Si O O Si O O O Si O Si O O Si O O O O O Si O Si O Si Si O O Si Si Si O O O O O Si O O O O Si Si O O O O Hf O O Hf Hf O O Hf O O O Hf O O O O O O O O O Hf O O O Hf Hf O O Hf O Hf O O Hf O Hf O Hf O O O Hf O Hf Hf O O O O O Hf Hf O Hf Hf Hf Hf O O O O O O Hf O O O O Hf O O O Sc Sc O O O Y O Sc Y Sc O O O O O Sc O Sc O", "tags": "01111011100000101111101111100001011011100010001001100011011011101101010121122121111122211211222211222111122221212111122222112112111111221122222211111111111111111111", "positions_angstrom": [[4.499, 5.243, 8.134], [2.072, 2.519, 9.63], [6.411, 3.22, 11.894], [8.482, 8.327, 13.385], [9.06, 9.128, 16.006], [5.368, 9.921, 7.964], [7.069, 3.918, 13.332], [10.196, 9.304, 11.615], [3.495, 9.487, 9.756], [0.792, 3.009, 8.785], [7.914, 2.068, 6.511], [8.447, 5.785, 8.644], [2.76, 0.124, 5.77], [0.438, 2.083, 6.0], [7.9, 6.214, 10.113], [2.792, 8.955, 5.357], [3.004, 5.422, 13.341], [8.333, 7.668, 10.71], [3.584, 10.025, 11.257], [8.657, 5.178, 11.093], [5.323, 5.963, 15.338], [0.823, 3.657, 5.616], [6.334, 0.381, 11.421], [6.062, 0.908, 9.951], [0.942, 1.159, 11.696], [0.67, 10.206, 13.945], [2.182, 2.061, 11.157], [3.788, 9.513, 8.158], [1.086, 4.467, 8.066], [6.609, 2.054, 5.506], [2.963, 7.455, 6.188], [6.265, 6.235, 9.989], [4.731, 3.863, 5.88], [6.051, 1.619, 12.41], [5.112, 5.087, 9.705], [4.02, 1.155, 5.352], [3.52, 4.613, 12.075], [1.793, 5.171, 16.347], [7.448, 0.031, 14.443], [8.201, 5.135, 7.187], [9.337, 1.757, 5.757], [6.716, 5.608, 6.618], [10.022, 3.589, 12.648], [8.079, 3.522, 7.215], [2.84, 0.066, 7.39], [6.01, 0.874, 8.38], [5.858, 3.751, 10.299], [5.057, 2.26, 6.038], [9.622, 5.495, 6.417], [9.235, 3.643, 11.209], [7.986, 9.042, 14.785], [3.342, 8.028, 7.665], [1.396, 0.926, 5.31], [5.08, 5.308, 6.605], [5.098, 7.518, 15.399], [0.542, 6.249, 16.039], [7.493, 1.018, 7.701], [3.484, 1.133, 11.263], [4.898, 3.872, 12.509], [1.676, 6.366, 6.204], [3.774, 5.324, 10.64], [8.67, 8.791, 11.825], [10.107, 3.208, 9.885], [4.261, 6.503, 5.807], [5.114, 9.795, 11.872], [7.909, 2.732, 11.247], [0.707, 5.04, 6.554], [0.834, 10.174, 12.352], [0.707, 1.94, 7.582], [2.357, 3.402, 12.052], [5.08, 1.998, 7.651], [7.689, 10.056, 11.548], [9.081, 4.684, 22.151], [5.638, 10.268, 19.995], [3.497, 0.272, 14.211], [3.83, 2.097, 23.256], [7.33, 2.098, 23.258], [5.405, 0.57, 15.917], [5.579, 6.046, 23.631], [2.434, 9.053, 18.194], [1.885, 7.246, 18.945], [10.224, 6.787, 17.378], [4.193, 8.084, 19.207], [8.941, 8.757, 18.153], [0.326, 8.821, 21.875], [9.082, 3.242, 23.68], [3.829, 8.82, 21.872], [10.062, 1.692, 17.857], [5.56, 2.378, 19.705], [3.834, 6.098, 21.673], [1.624, 2.349, 16.247], [1.251, 7.493, 15.285], [7.324, 8.819, 21.873], [9.074, 9.933, 22.158], [7.328, 6.1, 21.673], [9.075, 0.798, 23.631], [3.659, 3.028, 14.925], [0.307, 6.062, 19.387], [5.577, 9.936, 22.161], [7.334, 3.57, 21.865], [2.079, 3.24, 23.674], [0.271, 0.838, 19.527], [2.093, 4.946, 20.005], [5.672, 3.704, 18.098], [8.997, 10.09, 19.932], [0.33, 6.101, 21.671], [5.582, 4.686, 22.15], [5.578, 0.801, 23.637], [0.326, 7.343, 23.261], [9.047, 2.165, 20.07], [3.828, 7.344, 23.261], [3.953, 2.46, 17.729], [9.074, 8.488, 23.685], [9.243, 7.386, 19.655], [9.04, 3.386, 18.523], [3.911, 10.482, 18.02], [7.483, 6.18, 19.557], [0.328, 2.097, 23.255], [2.077, 6.044, 23.627], [3.832, 3.568, 21.863], [2.078, 0.798, 23.628], [0.326, 0.849, 21.672], [10.154, 5.241, 15.053], [7.314, 0.95, 19.581], [7.324, 7.344, 23.262], [7.085, 7.704, 18.333], [3.49, 1.25, 15.994], [2.077, 9.932, 22.156], [3.703, 6.212, 19.556], [2.203, 3.687, 17.805], [5.612, 5.267, 19.927], [7.37, 2.262, 18.006], [1.957, 2.144, 19.311], [2.13, 10.055, 16.302], [3.836, 0.849, 21.674], [2.078, 8.487, 23.684], [3.84, 1.245, 19.557], [9.077, 4.879, 20.051], [7.325, 0.85, 21.674], [0.33, 3.57, 21.861], [5.575, 8.491, 23.69], [2.082, 4.684, 22.15], [9.078, 6.046, 23.629], [5.58, 3.244, 23.676], [0.346, 9.705, 18.126], [7.198, 1.47, 16.093], [2.357, 8.972, 14.557], [6.168, 3.272, 16.113], [3.928, 4.912, 18.02], [2.322, 9.404, 12.12], [0.081, 0.601, 16.024], [6.574, 8.315, 15.241], [5.33, 10.088, 14.155], [1.74, 3.99, 14.41], [5.576, 9.107, 18.134], [0.298, 4.326, 18.262], [2.131, 10.145, 19.953], [7.478, 4.788, 18.105], [7.416, 10.228, 17.875], [4.388, 8.148, 16.713], [8.862, 3.857, 14.256], [4.294, 8.25, 14.169], [5.272, 4.182, 14.572], [9.0, 2.226, 15.364]]}, "structure_after_r2SCAN": {"cell_angstrom": [10.5, 10.5, 29.0], "elements": "O O Si O O O O O O Si Si O Si Si Si O O O Si O O O Si O O O Si Si O O Si O O O Si O Si O O Si O O O O O Si O Si O Si Si O O Si Si Si O O O O O Si O O O O Si Si O O O O Hf O O Hf Hf O O Hf O O O Hf O O O O O O O O O Hf O O O Hf Hf O O Hf O Hf O O Hf O Hf O Hf O O O Hf O Hf Hf O O O O O Hf Hf O Hf Hf Hf Hf O O O O O O Hf O O O O Hf O O O Sc Sc O O O Y O Sc Y Sc O O O O O Sc O Sc O", "tags": "01111011100000101111101111100001011011100010001001100011011011101101010121122121111122211211222211222111122221212111122222112112111111221122222211111111111111111111", "positions_angstrom": [[4.499, 5.243, 8.134], [2.105, 2.529, 9.574], [6.347, 3.205, 11.833], [8.355, 8.328, 13.309], [8.939, 9.152, 15.884], [5.368, 9.921, 7.964], [6.949, 3.985, 13.23], [10.134, 9.253, 11.529], [3.465, 9.479, 9.741], [0.792, 3.009, 8.785], [7.914, 2.068, 6.511], [8.447, 5.785, 8.644], [2.76, 0.124, 5.77], [0.438, 2.083, 6.0], [7.863, 6.192, 10.099], [2.792, 8.955, 5.357], [2.935, 5.395, 13.262], [8.274, 7.652, 10.666], [3.544, 10.02, 11.235], [8.613, 5.152, 11.08], [5.212, 6.012, 15.227], [0.823, 3.657, 5.616], [6.299, 0.379, 11.394], [6.004, 0.942, 9.944], [0.869, 1.115, 11.517], [0.566, 10.24, 13.816], [2.138, 2.035, 11.09], [3.788, 9.513, 8.158], [1.086, 4.467, 8.066], [6.609, 2.054, 5.506], [2.963, 7.455, 6.188], [6.23, 6.217, 9.985], [4.731, 3.863, 5.88], [6.016, 1.609, 12.39], [5.081, 5.077, 9.688], [4.02, 1.155, 5.352], [3.426, 4.564, 12.002], [1.655, 5.212, 16.208], [7.328, 0.049, 14.329], [8.201, 5.135, 7.187], [9.337, 1.757, 5.757], [6.716, 5.608, 6.618], [9.964, 3.572, 12.638], [8.079, 3.522, 7.215], [2.84, 0.066, 7.39], [6.01, 0.874, 8.38], [5.84, 3.741, 10.255], [5.057, 2.26, 6.038], [9.622, 5.495, 6.417], [9.194, 3.619, 11.19], [7.85, 9.063, 14.691], [3.342, 8.028, 7.665], [1.396, 0.926, 5.31], [5.08, 5.308, 6.605], [4.948, 7.559, 15.274], [0.414, 6.296, 15.902], [7.493, 1.018, 7.701], [3.444, 1.126, 11.248], [4.771, 3.764, 12.418], [1.676, 6.366, 6.204], [3.724, 5.294, 10.59], [8.6, 8.783, 11.76], [10.113, 3.205, 9.889], [4.261, 6.503, 5.807], [5.076, 9.794, 11.833], [7.868, 2.706, 11.218], [0.707, 5.04, 6.554], [0.756, 10.163, 12.232], [0.707, 1.94, 7.582], [2.236, 3.378, 11.99], [5.08, 1.998, 7.651], [7.662, 10.068, 11.456], [8.958, 4.7, 21.966], [5.516, 10.278, 19.814], [3.379, 0.32, 14.08], [3.706, 2.113, 23.072], [7.206, 2.114, 23.074], [5.267, 0.625, 15.804], [5.455, 6.062, 23.447], [2.31, 9.067, 18.017], [1.768, 7.25, 18.751], [10.082, 6.809, 17.234], [4.082, 8.103, 19.048], [8.817, 8.786, 18.02], [0.202, 8.836, 21.69], [8.959, 3.258, 23.496], [3.706, 8.835, 21.687], [9.927, 1.708, 17.699], [5.43, 2.394, 19.547], [3.71, 6.114, 21.488], [1.467, 2.383, 16.093], [1.122, 7.544, 15.165], [7.2, 8.834, 21.689], [8.951, 9.948, 21.974], [7.204, 6.116, 21.488], [8.952, 0.814, 23.446], [3.506, 3.082, 14.835], [0.18, 6.078, 19.208], [5.454, 9.952, 21.976], [7.211, 3.585, 21.68], [1.955, 3.255, 23.49], [0.15, 0.858, 19.354], [1.971, 4.961, 19.81], [5.538, 3.74, 17.953], [8.863, 10.106, 19.765], [0.207, 6.116, 21.487], [5.459, 4.702, 21.965], [5.455, 0.817, 23.453], [0.203, 7.359, 23.076], [8.927, 2.185, 19.906], [3.705, 7.36, 23.076], [3.821, 2.497, 17.589], [8.95, 8.504, 23.501], [9.117, 7.401, 19.498], [8.911, 3.404, 18.359], [3.775, 10.512, 17.855], [7.358, 6.205, 19.373], [0.205, 2.112, 23.07], [1.954, 6.06, 23.443], [3.709, 3.584, 21.678], [1.954, 0.813, 23.443], [0.202, 0.865, 21.487], [10.03, 5.297, 14.918], [7.185, 0.976, 19.412], [7.201, 7.359, 23.078], [6.954, 7.753, 18.193], [3.343, 1.293, 15.854], [1.954, 9.947, 21.971], [3.58, 6.239, 19.375], [2.081, 3.734, 17.648], [5.489, 5.266, 19.745], [7.231, 2.308, 17.864], [1.819, 2.16, 19.138], [1.991, 10.105, 16.157], [3.712, 0.865, 21.489], [1.954, 8.503, 23.499], [3.705, 1.266, 19.39], [8.949, 4.899, 19.87], [7.202, 0.865, 21.49], [0.207, 3.585, 21.676], [5.452, 8.506, 23.505], [1.958, 4.699, 21.965], [8.955, 6.062, 23.445], [5.457, 3.26, 23.491], [0.22, 9.72, 17.97], [7.068, 1.506, 15.978], [2.244, 9.007, 14.442], [6.046, 3.314, 15.967], [3.812, 4.958, 17.831], [2.25, 9.398, 12.048], [-0.06, 0.628, 15.879], [6.428, 8.369, 15.179], [5.221, 10.133, 14.07], [1.564, 4.008, 14.281], [5.446, 9.147, 17.967], [0.165, 4.341, 18.095], [2.009, 10.156, 19.782], [7.358, 4.828, 17.923], [7.292, 10.278, 17.698], [4.187, 8.193, 16.56], [8.717, 3.915, 14.186], [4.176, 8.294, 14.031], [5.117, 4.225, 14.458], [8.856, 2.277, 15.259]]}, "run_times": ["melt and quench of 2 cells with the learned potential PET-MAD, 64 runs (164 atoms): 3,015 to 5,520 s each on 4 vCPUs (AMD EPYC, Intel Xeon).", "r²SCAN relaxation, 128 runs (164 atoms): 101 to 997 s each on 16 vCPUs (AMD EPYC, Intel Xeon).", "HSE06 single point, 4 runs (164 atoms): 421 to 898 s each on 16 vCPUs (AMD EPYC, Intel Xeon)."]}